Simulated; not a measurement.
{"formula": "AgInMo2O8", "space_group": "P-3m1", "property": "elastic stiffness", "method": {"name": "r²SCAN, from the stresses under small strains with the atoms relaxed, at 0 K", "program": "dft", "known_error": "In our tests of r²SCAN on semiconductors and insulators without moments, the bulk modulus was typically 6% from the measured one (167 crystals), and the shear modulus 4%, mostly too high (57)."}, "notes": ["The remaining notes are on the crystal's structure and ground state.", "r²SCAN puts Cu's and Ag's filled d levels too high, so such a compound's gap is typically 0.8 to 1.5 eV too narrow, and can close."], "caution": "Some of these results are doubtful; see the notes after them.", "structure": {"cell": {"a": 5.83, "c": 6.509}, "sites": [["Ag", "1a", 0, 0, 0], ["In", "1b", 0, 0, 0.5], ["Mo", "2d", "1/3", "2/3", 0.21], ["O", "2d", "1/3", "2/3", 0.9472], ["O", "6i", 0.1653, 0.8347, 0.2959]], "relaxed_in": "r²SCAN", "starting_structure": "a calculated one from the Alexandria database"}, "values": {"bulk_modulus_GPa": null, "shear_modulus_GPa": null, "young_modulus_GPa": null, "poisson_ratio": null, "elastically_stable": null, "elastic_constants_GPa": null, "density_g_per_cm3": 4.7}, "ground_state": {"method": "r²SCAN", "program": "dft", "energy_above_hull_meV_per_atom": 27, "magnetic_order": "none"}, "notes_on_the_results": {"notes": ["A strain of about 1% moves atoms by up to 0.54 Å, and that cell ends about 3 meV per atom below the relaxed crystal. So the crystal is unstable, or only a small barrier keeps it from a lower structure, and there are no reliable elastic constants. Atoms of the site O2, counting that element's sites in the structure's order, move furthest, one of them roughly along [01−2], under the strain ε₁ = −0.3%, ε₂ = −0.8%, ε₆ = −0.9% (x along a and y in the plane of a and b).", "A linear fit to the stresses all the same gives, in GPa, C₁₁ = 101, C₁₂ = −1.5, C₁₃ = 26.4, C₃₃ = 28.6, C₄₄ = 5.6, C₁₄ = −6.8 (atoms relaxed under strains of about 1%, x along a and y in the plane of a and b). Hill's mean of those gives a bulk modulus of 32.7 GPa and a shear modulus of 16.1 GPa. These numbers may be far off, and don't count as results.", "That fit includes the lower structure's stress, so its numbers aren't this crystal's.", "The remaining notes are on the crystal's structure and ground state.", "Another structure of this formula, one from the Materials Project in space group C2, lies 7 meV per atom below the crystal."]}, "run_times": {"this_property": ["r²SCAN relaxation in a fixed cell for the elastic constants, 4 runs (12 atoms, 5×5×5 k-mesh): from 18 s (9 steps) to 21 s (11 steps) on 16 vCPUs (AMD EPYC), summing to 79 s."]}}